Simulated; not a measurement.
{"formula": "Rb2ZrF6", "space_group": "P-3m1", "property": "the optical frequencies, with the atoms that move in each", "method": {"name": "lattice dynamics at Γ, starting from the crystal as relaxed in r²SCAN0", "program": "our DFT code", "run_in": "r²SCAN0", "as_run": ["Our DFT code calculated the vibrations at Γ by perturbation theory in r²SCAN0, for the relaxed crystal."], "in_general": "The harmonic frequencies at the zone centre of the primitive cell are calculated in the ground state's own method and magnetic order, for a metal or an insulator. They leave out the longitudinal shift, anharmonicity and the rest of the zone, so they can't show that a crystal is stable. Against 15 or more crystals' measurements, r²SCAN's and HSE06's highest frequency was typically 2 or 3% off, more if soft. Our DFT code gives the force constants, or VASP the forces on displaced atoms, from which our own scripts take them. The scripts impose the crystal's symmetry and the acoustic sum rule, and find the modes."}, "notes": ["Our DFT code calculated the vibrations at Γ by perturbation theory in r²SCAN0, for the relaxed crystal."], "values": {"lowest_optical_vibration_at_Γ_in_cm⁻¹": 38, "highest_vibration_at_Γ_without_the_longitudinal_shift_in_cm⁻¹": 594}, "structure": {"cell": {"a": 6.109, "c": 4.746}, "sites": [["Rb", "2d", "1/3", "2/3", 0.3042], ["Zr", "1a", 0, 0, 0], ["F", "6i", 0.1586, 0.8414, 0.7694]], "relaxed_in": "r²SCAN0", "starting_structure": "a measured one from the Crystallography Open Database"}, "notes_on_the_results": {"notes": ["Optical vibrations at Γ in cm⁻¹, each with the element that has the largest share of its kinetic energy: 38 (100% F), 73 (100% Rb), 77 (×2, 88% F), 85 (×2, 87% Rb), 85 (54% Rb), 89 (×2, 53% Rb), 147 (×2, 100% F), 152 (100% F), 166 (64% F), 221 (×2, 65% F), 233 (×2, 99% F), 254 (100% F), 475 (×2, 100% F), 501 (76% F), 511 (×2, 70% F), 594 (100% F). In a polar crystal these are the transverse frequencies.", "Each element's frequency in cm⁻¹, if one of its atoms moved in every primitive cell, all in step, with the other atoms held, as a root mean square over sites and directions: Rb 75, Zr 295 and F 307. The root mean square of all the frequencies at Γ, with the three acoustic ones as zero, is 272 cm⁻¹."]}, "run_times": {"this_calculation": ["Our DFT code, r²SCAN0 DFPT Γ-point phonons with their ground state (9 atoms, 80 k-points): 12 min on 16 vCPUs (Intel Xeon)."]}}